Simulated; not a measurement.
{"formula": "Na3NpPu2Se6", "space_group": "C2/m", "property": "electric field gradients and quadrupole couplings", "method": {"name": "r²SCAN+rVV10", "program": "dft", "known_error": "In our tests on 74 crystals, none a known magnet or with a U, 83 quadrupole couplings lay typically 10% from the measured ones, but small ones can be far off, and in four salts with nearly degenerate d orbitals Fe's Mössbauer splittings were mostly 1.6 to 3 times too large."}, "notes": ["The gradients are for atoms at rest. Vzz is the tensor's principal value of largest size. A coupling is the size of eQVzz/h, for the isotope's tabulated quadrupole moment Q (Stone, IAEA, INDC(NDS)-0833, 2021). A site's number counts its element's sites in the structure's order.", "Spin–orbit coupling is left out, which can move the gradients at and beside Np and Pu. In our tests it moved some heavy elements' by next to nothing, and Bi's in Bi₂Se₃ by over half.", "The gradients are those of the magnetic state, whose order, uneven filling of the orbitals or slight distortion can give a site a gradient or an asymmetry that the structure's symmetry forbids. Where it makes a site's atoms differ, the largest is given. An NQR line leaves out the hyperfine field of that order, which would split it.", "The remaining notes are on the crystal's structure and ground state.", "A partly filled 5f shell has several states in r²SCAN, and a calculation can end in one that is up to 0.1 eV per atom above the lowest, with another gap and another ranking of the magnetic orders.", "The ground state's moments on neptunium and plutonium are the spins alone, without the orbital moments that spin–orbit coupling brings. The real moments on neptunium and plutonium, and their order, may be quite different, or they may vanish.", "r²SCAN puts the filled 5f levels of neptunium and plutonium too high and the empty ones too low, so the real gap may be much wider than r²SCAN's.", "r²SCAN+rVV10 can choose the wrong magnetic order, or give one to a crystal that really has none."], "caution": "The crystal's structure or ground state is in some doubt; see the notes after the results.", "structure": {"cell": {"a": 7.296, "b": 12.766, "c": 7.247, "beta": 109.8}, "sites": [["Na", "2a", 0, 0, 0], ["Na", "4g", 0, 0.3327, 0], ["Np", "2d", 0, 0.5, 0.5], ["Pu", "4h", 0, 0.1668, 0.5], ["Se", "4i", 0.2452, 0, 0.7371], ["Se", "8j", 0.2459, 0.3331, 0.7372]], "relaxed_in": "r²SCAN+rVV10", "starting_structure": "a calculated one from the Alexandria database"}, "values": {"sites": {"Na1": {"Vzz_1e21_V_per_m2": -0.049, "asymmetry": 0.03, "Vzz_axis": "at 27° to its shortest bond (to Se)", "isotope": "23Na", "quadrupole_coupling_size_MHz": 0.123, "highest_NQR_line_MHz": 0.062}, "Na2": {"Vzz_1e21_V_per_m2": -0.042, "asymmetry": 0.12, "Vzz_axis": "at 51° to its shortest bond (to Se)", "isotope": "23Na", "quadrupole_coupling_size_MHz": 0.105, "highest_NQR_line_MHz": 0.052}, "Np": {"Vzz_1e21_V_per_m2": null}, "Pu": {"Vzz_1e21_V_per_m2": null}, "Se1": {"Vzz_1e21_V_per_m2": 1.06, "asymmetry": 0.04}, "Se2": {"Vzz_1e21_V_per_m2": -1.15, "asymmetry": 0.37}}}, "ground_state": {"method": "r²SCAN+rVV10", "program": "dft", "energy_above_hull_meV_per_atom": 0, "magnetic_order": "ferromagnetic", "kind_of_order_is_decided_in_this_method": false}, "notes_on_the_results": {"notes": ["In 10²¹ V/m², Vzz comes out as +8.92 (asymmetry 0.27) at Np and +11.6 (asymmetry 0.18) at Pu. That isn't given as a value, since the f shell may be partly filled, and this calculation can't be relied on for which of its orbitals are filled.", "The remaining notes are on the crystal's structure and ground state.", "The magnetic order is undecided, since the lowest states are too close to rank with confidence."]}, "run_times": {"this_property": ["r²SCAN+rVV10 single point with electric field gradients (12 atoms, 120 k-points, spin-polarised): 7.3 min on 16 vCPUs (Intel Xeon)."]}}